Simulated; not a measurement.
{"formula": "Ba3MnMo2O9", "space_group": "C2", "property": "electric field gradients and quadrupole couplings", "method": {"name": "r²SCAN+U (U = 1.7 eV on Mn and 2.7 eV on Mo)", "program": "dft", "known_error": "In our tests on 74 crystals, none a known magnet or with a U, 83 quadrupole couplings lay typically 10% from the measured ones, but small ones can be far off, and in four salts with nearly degenerate d orbitals Fe's Mössbauer splittings were mostly 1.6 to 3 times too large."}, "notes": ["The gradients are for atoms at rest. Vzz is the tensor's principal value of largest size. A coupling is the size of eQVzz/h, for the isotope's tabulated quadrupole moment Q (Stone, IAEA, INDC(NDS)-0833, 2021). A site's number counts its element's sites in the structure's order.", "The gradients are those of the magnetic state, whose order, uneven filling of the orbitals or slight distortion can give a site a gradient or an asymmetry that the structure's symmetry forbids. Where it makes a site's atoms differ, the largest is given. An NQR line leaves out the hyperfine field of that order, which would split it.", "The remaining notes are on the crystal's structure and ground state.", "The gap in r²SCAN+U may be too narrow, but a U on Mo or W can also open a gap in a crystal that is really a metal.", "r²SCAN+U can choose the wrong magnetic order, or give one to a crystal that really has none.", "With a U, an order of the d orbitals can distort a crystal far more than it really does."], "caution": "Some of these results are doubtful; see the notes after them.", "structure": {"cell": {"a": 10.108, "b": 5.763, "c": 7.114, "beta": 90.73}, "sites": [["Ba", "2a", 0, 0, 0], ["Ba", "4c", 0.1666, 0.495, 0.3365], ["Mn", "2b", 0, 0.9997, 0.5], ["Mo", "4c", 0.1658, 0.4944, 0.8281], ["O", "2a", 0, 0.4992, 0], ["O", "4c", 0.0872, 0.2558, 0.6772], ["O", "4c", 0.0896, 0.7346, 0.6865], ["O", "4c", 0.1745, 0.9911, 0.3248], ["O", "4c", 0.2466, 0.2756, 0.0021]], "relaxed_in": "r²SCAN+U (U = 1.7 eV on Mn and 2.7 eV on Mo)", "starting_structure": "a calculated one from the Open Quantum Materials Database"}, "values": {"sites": {"Ba1": {"Vzz_1e21_V_per_m2": 1.77, "asymmetry": 0.15, "isotope": "137Ba", "quadrupole_coupling_size_MHz": 10.1, "highest_NQR_line_MHz": 5.07}, "Ba2": {"Vzz_1e21_V_per_m2": 2.78, "asymmetry": 0.81, "isotope": "137Ba", "quadrupole_coupling_size_MHz": 15.8, "highest_NQR_line_MHz": 8.74}, "Mn": {"Vzz_1e21_V_per_m2": 0.97, "asymmetry": 0.56, "Vzz_axis": "along b", "isotope": "55Mn", "quadrupole_coupling_size_MHz": 7.72, "highest_NQR_line_MHz": 2.2}, "Mo": {"Vzz_1e21_V_per_m2": -4.5, "asymmetry": 0.57, "isotope": "95Mo", "quadrupole_coupling_size_MHz": 2.39, "highest_NQR_line_MHz": 0.68}, "O1": {"Vzz_1e21_V_per_m2": 4.96, "asymmetry": 0.04, "isotope": "17O", "quadrupole_coupling_size_MHz": 3.07, "highest_NQR_line_MHz": 0.921}, "O2": {"Vzz_1e21_V_per_m2": -4.64, "asymmetry": 0.89, "isotope": "17O", "quadrupole_coupling_size_MHz": 2.87, "highest_NQR_line_MHz": 0.773}, "O3": {"Vzz_1e21_V_per_m2": 1.72, "asymmetry": 0.34, "isotope": "17O", "quadrupole_coupling_size_MHz": 1.07, "highest_NQR_line_MHz": 0.313}, "O4": {"Vzz_1e21_V_per_m2": 4.19, "asymmetry": 0.77, "isotope": "17O", "quadrupole_coupling_size_MHz": 2.59, "highest_NQR_line_MHz": 0.712}, "O5": {"Vzz_1e21_V_per_m2": 3.13, "asymmetry": 0.32, "isotope": "17O", "quadrupole_coupling_size_MHz": 1.94, "highest_NQR_line_MHz": 0.57}}}, "ground_state": {"method": "r²SCAN+U", "program": "dft", "energy_above_hull_meV_per_atom": 11, "magnetic_order": "ferrimagnetic", "kind_of_order_is_decided_in_this_method": false}, "notes_on_the_results": {"notes": ["By Löwdin's projections, Mn's d orbitals hold 5.22 electrons, and dxy + dx²−y² − (dxz + dyz)/2 − dz² is +0.01, with z along the axis of Vzz. These counts move charge from anions to cations, so they compare only between sites with like neighbours, and to about 0.03 electron. A positive imbalance makes Vzz more positive, but uneven p orbitals, which aren't counted, often outweigh it.", "Where the asymmetry is near 1, Vzz's sign and axis say little.", "The remaining notes are on the crystal's structure and ground state.", "The crystal's relaxation began in space group P-3m1 with 15 atoms in the primitive cell, and didn't keep that symmetry.", "The magnetic order is undecided, since the lowest states are too close to rank with confidence.", "The gap depends on the order: in r²SCAN+U and on the same k-points, another state, with opposed spins and no net moment, has a gap that is 0.43 eV wider.", "The electrons with a U may settle in several states, and this is the lowest that a search found in this cell."]}, "run_times": {"this_property": ["r²SCAN+U single point with electric field gradients (15 atoms, 240 k-points, spin-polarised): 47 s on 16 vCPUs (AMD EPYC).", "r²SCAN+U single point (15 atoms, 240 k-points, spin-polarised): 63 s on 16 vCPUs (AMD EPYC).", "Together these used 29 vCPU-minutes."]}}